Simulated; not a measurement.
{"formula": "LiTa3O8", "space_group": "P2_1/c", "property": "orbital make-up of the electronic states", "method": {"name": "r²SCAN, with Löwdin's projections of the states", "program": "our DFT code", "known_error": "In our tests on 61 crystals, our DFT code and VASP agreed within 0.05 eV on a centre and 1 point on a share nine times in ten, but another choice of orbitals often changes a share by 10 to 60% of itself, and typically moves a centre by 0.1 eV, or by 0.3 for an early metal's d and 0.7 for a metal's p."}, "notes": ["Our DFT code projects the states on free atoms' orbitals, made orthogonal by Löwdin's method, and our own script averages over energy, so counts and shares are approximate.", "A shell's centre is the mean energy of the middle 80% of its filled states, over all its element's atoms, and its marks are the means around their 10% and 90% points. Its count includes its share of the bonds, so a formally empty shell has one too.", "What a shell has below the lowest energy that is counted, as in the 2s bands of N, O and F, is left out, so its count can be short.", "Energies are from the valence-band top, and states are counted down to −12 eV. A shell may have gaps between its marks, so its centre is a mean and needn't be a level. Weight in a distant band can pull a mark far out, and the centre too.", "The shares of the highest filled and the lowest empty state are means over any states that are degenerate with them. Those within 0.3 eV can differ, since a flatter band nearby can outweigh that state.", "The rest of the states lies in shells that aren't named, such as most elements' outer s, or in no orbital, as between the atoms. Most metals' empty p shells aren't projected on, so their neighbours' counts and shares take in part of that weight.", "These states are calculated without spin–orbit coupling, which would split Ta 5d.", "The remaining notes are on the crystal's structure and ground state.", "In a wide-gap oxide of Ti, V, Nb, Ta, Mo or W, the gap in r²SCAN is typically 0 to 15% below the measured edge of absorption, by our tests."], "structure": {"cell": {"a": 7.463, "b": 5.045, "c": 15.269, "beta": 107.26}, "sites": [["Li", "4e", 0.237, 0.2438, 0.0786], ["Ta", "4e", 0.0105, 0.7405, 0.1627], ["Ta", "4e", 0.2517, 0.7431, 0.4225], ["Ta", "4e", 0.498, 0.7387, 0.1666], ["O", "4e", 0.0005, 0.0634, 0.0983], ["O", "4e", 0.0854, 0.5882, 0.7844], ["O", "4e", 0.1477, 0.0652, 0.4513], ["O", "4e", 0.2345, 0.6003, 0.1545], ["O", "4e", 0.2769, 0.085, 0.8455], ["O", "4e", 0.3544, 0.6059, 0.5392], ["O", "4e", 0.4182, 0.0669, 0.2182], ["O", "4e", 0.4605, 0.5785, 0.8985]], "relaxed_in": "r²SCAN", "starting_structure": "a calculated one from the Materials Cloud three-dimensional crystals database, as copied in the data set Massive Atomic Diversity"}, "values": {"filled_shells": {"Ta 5d": {"electrons_per_atom": 2.3, "centre_eV": -3.53, "lower_mark_eV": -4.9, "upper_mark_eV": -1.4}, "O 2p": {"electrons_per_atom": 4.9, "centre_eV": -2.19, "lower_mark_eV": -4.6, "upper_mark_eV": -0.4}}, "shares_within_0.3_eV_of_the_valence_band_top_percent": {"O 2p": 96, "Ta 5d": 2, "the rest": 1}, "shares_within_0.3_eV_of_the_conduction_band_bottom_percent": {"Ta 5d": 87, "O 2p": 10, "the rest": 3}, "shares_of_the_highest_filled_state_percent": {"O 2p": 98, "Ta 5d": 1, "the rest": 1}, "shares_of_the_lowest_empty_state_percent": {"Ta 5d": 90, "O 2p": 7, "the rest": 2}}, "ground_state": {"method": "r²SCAN", "program": "our DFT code", "energy_above_hull_meV_per_atom": 0, "magnetic_order": "none"}, "run_times": {"this_property": ["Our DFT code, r²SCAN single point with density of states (48 atoms, 60 k-points, 352-point k-mesh for the density of states): 92 s on 16 vCPUs (AMD EPYC)."]}}